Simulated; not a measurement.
{"formula": "Sr3Ag2Zn2", "space_group": "C2/m", "property": "relaxed structure and formation energy", "method": {"name": "r²SCAN", "program": "dft", "known_error": "On alloys and other crystals with few anions or none in our tests, it missed measured formation enthalpies by 0.05 eV per atom and volumes by 1.5% on average. Its competing phases and elements may have used any of our builds. Put on one zero, their energies agreed within 0.13 meV per atom in nine of ten, but about one magnetic run in fifty ended in another state."}, "notes": ["A learned potential took the relaxation's first steps, and DFT finished it. No distortion of lower symmetry was looked for, except any that an order of spins or orbitals brings, so the crystal may be unstable against one.", "The hull is built from a list of measured and predicted phases of these elements, in the same method. Most of those were relaxed by a learned potential and then loosely by DFT, which in a few left the potential's cell as it was.", "In our tests the cohesive energies of 22 transition metals missed by 0.4 eV per atom on average, and a compound carries its elements' errors in proportion.", "The states at the Fermi level are averaged over about 0.1 eV.", "A label such as Sr1 counts that element's sites, in the structure's order.", "The formation energy is relative to fcc Sr (ferromagnetic in r²SCAN, unlike the real metal; the moments lower that metal by about 8 meV per Sr atom), fcc Ag and hcp Zn.", "Our list of phases has no other structure of this formula, so none was compared."], "structure": {"cell": {"a": 11.863, "b": 4.481, "c": 8.403, "beta": 113.49}, "sites": [["Sr", "2a", 0, 0, 0], ["Sr", "4i", 0.1816, 0, 0.6428], ["Ag", "4i", 0.4826, 0, 0.6646], ["Zn", "4i", 0.2993, 0, 0.0582]], "relaxed_in": "r²SCAN", "before_relaxation": {"source": "a calculated one from the Alexandria database", "space_group": "C2/m", "cell": {"a": 11.912, "b": 4.496, "c": 8.461, "beta": 112.93}, "sites": [["Sr", "2a", 0, 0, 0], ["Sr", "4i", 0.1809, 0, 0.6427], ["Ag", "4i", 0.4788, 0, 0.6652], ["Zn", "4i", 0.3019, 0, 0.059]]}}, "values": {"formation_energy_eV_per_atom": -0.248, "energy_above_hull_meV_per_atom": 23, "cohesive_energy_eV_per_atom": 2.26, "band_gap_eV": 0.0, "states_at_fermi_level_per_eV_per_atom": 0.65, "unenhanced_sommerfeld_coefficient_mJ_per_K2_per_mol_of_atoms": 1.53, "density_g_per_cm3": 4.94, "volume_Å3_per_atom": 29.26, "magnetic_order": "none", "dimensions_of_bonding": 3, "is_polar": false, "nearest_neighbours_Å": {"Zn–Zn": 2.54, "Ag–Zn": 2.7, "Sr–Zn": 3.2}, "neighbours": {"Sr1": "6 Zn (2 at 3.39 and 4 at 3.44 Å) and 4 Ag at 3.54 Å", "Sr2": "3 Zn (1 at 3.20 and 2 at 3.31 Å), 5 Ag (2 at 3.31, 2 at 3.39 and 1 at 3.50 Å) and 3 Sr (1 at 4.01 and 2 at 4.07 Å)", "Ag": "1 Zn at 2.70 Å, 1 Ag at 2.96 Å (Zn–Ag–Ag 111°) and 7 Sr at 3.31 to 3.54 Å", "Zn": "2 Zn at 2.54 Å, 1 Ag at 2.70 Å and 6 Sr at 3.20 to 3.44 Å"}, "lowest_mixture_of_other_formulas": [{"formula": "SrAg", "space_group": "Pnma", "share_of_atoms": 0.571, "formation_energy_eV_per_atom": -0.289, "structure_is_from": "the Materials Project"}, {"formula": "SrZn2", "space_group": "Imma", "share_of_atoms": 0.429, "formation_energy_eV_per_atom": -0.246, "structure_is_from": "the Materials Project"}], "energy_above_that_mixture_meV_per_atom": 23}, "notes_on_the_results": {"notes": ["The relaxed crystal is itself among the listed phases, one from Alexandria.", "No lower state came from starting with parallel spins."]}, "run_times": {"relaxation_and_ground_state": ["The learned potential PET-MAD, first guess at the structure, which DFT may not use (7 atoms): 10 s on 4 vCPUs (Intel Xeon).", "r²SCAN single point, 4 runs (7 atoms): from 13 s (200 k-points, light settings) to 27 s (200 k-points, spin-polarised, light settings) on 4 vCPUs (AMD EPYC), summing to 77 s.", "r²SCAN single point (7 atoms, 480 k-points): 9 s on 16 vCPUs (AMD EPYC).", "r²SCAN relaxation (7 atoms, 192 k-points, 5 steps): 12 s on 16 vCPUs (AMD EPYC).", "r²SCAN single point with band energies (7 atoms, 240 k-points, bands at 347 k-points): 10 s on 16 vCPUs (AMD EPYC).", "Together these used 14 vCPU-minutes."]}}